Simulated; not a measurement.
{"formula": "WRu7", "space_group": "P-6m2", "property": "phonon-limited electrical resistivity", "method": {"name": "Harmonic phonons and their coupling to the electrons by linear response in r²SCAN, without spin–orbit coupling, and then the Boltzmann equation, whose result our own script scales to the converged plasma energy", "program": "dft", "known_error": "In our tests it gave 0.35 to 1.6 times the measured resistivities of 37 compounds, and typically 0.85 times."}, "notes": ["The resistivity is the ordered model's. Scattering by disorder is left out, and can far outweigh the phonons', so the disordered alloy's may be many times higher.", "The mesh of phonons stands for a supercell 13 Å wide. The electrons' smearing of 0.4 eV, with which the phonons were calculated, can hide a weak charge-density wave.", "The resistivity that is given without an axis is the inverse of the conductivity's mean over directions, the mean free path is a mean too, and the plasma energy a root mean square.", "Spin–orbit coupling is left out, which may matter with W.", "In our tests on 20 superconductors, λ in r²SCAN was typically 1.5 times the value inferred from experiment."], "caution": "Some of these results are doubtful; see the notes after them.", "structure": {"cell": {"a": 5.44, "c": 4.299}, "sites": [["W", "1a", 0, 0, 0], ["Ru", "1d", "1/3", "2/3", 0.5], ["Ru", "3j", 0.4966, 0.5034, 0], ["Ru", "3k", 0.8309, 0.1691, 0.5]], "relaxed_in": "r²SCAN", "starting_structure": "an ordered model of a disordered alloy, made by putting other elements into a structure from the Materials Project or the Crystallography Open Database and relaxing it with the learned potential PET-OMat"}, "values": {"resistivity_300K_microohm_cm": 14, "resistivity_by_axis_300K_microohm_cm": {"a": 16, "c": 12}, "resistivity_rise_300K_percent_per_K": 0.38, "resistivity_77K_microohm_cm": 1.6, "resistivity_of_8nm_wire_along_best_of_three_axes_300K_microohm_cm": 19, "current_weighted_mean_free_path_300K_nm": 7.2, "drude_lifetime_300K_fs": 9.6, "electronic_thermal_conductivity_by_wiedemann_franz_300K_W_per_m_K": 51, "plasma_energy_eV": 6.0, "plasma_energy_by_axis_eV": {"a": 5.7, "c": 6.5}, "root_mean_square_fermi_speed_1e6_m_per_s": 0.47, "states_of_both_spins_at_fermi_level_per_eV_per_atom": 0.87, "electron_phonon_coupling_lambda": 0.53, "transport_electron_phonon_coupling": 0.49, "phonon_energy_below_which_half_of_the_transport_coupling_lies_meV": 24, "phonon_energy_below_which_half_of_the_resistivity_at_77K_lies_meV": 22}, "ground_state": {"method": "r²SCAN", "program": "dft", "energy_above_hull_meV_per_atom": 0, "magnetic_order": "none"}, "notes_on_the_results": {"notes": ["The density of states is averaged over much less than 0.1 eV, and a mean over that range differs from it.", "In μΩ cm, the resistivity is 1207 times the transport coupling, λ_tr, over the square of the plasma energy in eV, times 0.93 for how fully 300 K excites the phonons, and times 0.92 for the rest: the current favours the states that scatter least, and the bands change within kT of the Fermi level. The rise with temperature and the value at 77 K are by Ziman's formula, which at 77 K lay 10 to 80% above the full Boltzmann equation in our tests.", "The wire is a square one along c, the best of three directions at right angles, whose walls scatter every electron diffusely. Wires in other directions may differ: in our two tests on cubic metals, they gave up to 7% more in NiAl, and about twice as much in ReO₃.", "The mean free path isn't scaled to the converged plasma energy, and its convergence with the mesh for the Fermi surface wasn't checked. With an eighth of the points on the mesh for the Fermi surface, the resistivity comes out 7% lower, and changes by up to 7% along single directions, and the wire's differs by 7%. That is usually mostly the coarser mesh's own error, and no error bar. The full mesh's density of states is within 3% of the converged one. The phonons' own mesh wasn't refined. The phonons were calculated directly at none of the wavevectors that would double the primitive cell, so an instability there could be missed."]}, "run_times": {"this_property": ["r²SCAN single point, 2 runs (8 atoms): 8 s (150 k-points) and 19 s (972 k-points) on 4 vCPUs (AMD EPYC).", "r²SCAN relaxation (8 atoms, 441 k-points, 5 steps): 16 s on 4 vCPUs (AMD EPYC).", "r²SCAN relaxation (8 atoms, 972 k-points, 4 steps): 11 s on 16 vCPUs (AMD EPYC).", "r²SCAN DFPT electron–phonon coupling with its ground state, Boltzmann resistivity and Eliashberg equations (8 atoms, 9×9×9 k-mesh, 3×3×3 q-mesh, 20×20×20 fine k- and q-mesh): 2.5 h on 60 vCPUs (Intel Xeon).", "Together these used 150 vCPU-hours."]}}